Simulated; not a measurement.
{"molecule": "TaO(NH2)", "what": "The cross section and rate for the ionisation of amidooxotantalum by electrons, with its polarisability, in the gas", "formula": "H2NOTa", "ligands": {"NH2": "amido"}, "about": "Each species is calculated as one molecule in vacuum, in its lowest form found. Molecules are chosen to fill series, and some have never been made.", "series": ["The ions of MO(NH2), in the gas", "The ions of Ta(O)X, in the gas", "The ions of TaO(NH2)ₙ, in the gas"], "method": {"structure": "The lowest form found of the neutral, a singlet, from starts that the learned potential OrbMol-v2 proposed. It was relaxed in ωB97X-D3(BJ), in PySCF.", "cross_section": "The binary-encounter-Bethe (BEB) model of Kim and Rudd (Phys. Rev. A 50, 3954), a formula with no fitted constant, on the binding and kinetic energies of Hartree–Fock orbitals from PySCF 2.15.1. Those are in def2-TZVP. The level with the largest share (92%) of the orbital that ωB97X-D3(BJ)'s ion lacks is moved to ωB97M-V's vertical ionisation energy, as is any that lies above that, and the others keep Hartree–Fock's energies, which are often too deep. The rates depend strongly on those levels, so they're rougher than the peak. It's the total over all the ions that a collision gives, but leaves out excitation followed by autoionisation. Orbitals of like energies are listed together. Atoms beyond Ne have that basis uncontracted, and SBKJC core potentials, after Huo and Kim (Chem. Phys. Lett. 319, 576). Ionisation from those cores is left out.", "on_G₀W₀'s_levels": "The same sum, on ωB97X-D3(BJ)'s orbitals in that basis, with their binding energies from PySCF's G₀W₀ (density-fitted, by analytic continuation), and with no level moved. Each estimates a band of the photoelectron spectrum, without spin–orbit coupling, though beyond about 20 eV a real band often breaks up into satellites. Levels that DFT puts deeper than 40 eV only keep DFT's energies, and are marked so. A level's make-up is Löwdin's, in the free atoms' orbitals. Each spin has levels of its own, which only roughly stand for the ion's multiplets.", "dipole_and_polarisability": "ωB97M-V without its VV10 term, in PySCF, with all electrons in x2c-TZVPPall and diffuse functions. The polarisability is the electronic part alone, from the dipole in small static fields."}, "checks_against_measurements": ["On 1 measured peak cross section of a transition metal's compound, BEB on Hartree–Fock's levels is off by 0.30 Å² (2.0%), but that is too few to judge. BEB on G₀W₀'s levels is off by 9.7%.", "The rates, and the cross sections away from the peak, aren't checked.", "On 23 measured first photoelectron bands of transition metals' compounds (mostly closed shells), G₀W₀ is off by a mean of 0.25 eV (2.6%) and at most 0.7 eV, which passes the limit of 5% that was set beforehand. Their deeper levels aren't checked.", "On 16 measured polarisabilities (of hydrides, halides, three metallocenes and OsO4), ωB97M-V is off by a mean of 0.31 Å³ (3.6%), which passes the limit of 6% that was set beforehand, as do its trends. It had no case like this one, so this counts as unchecked."], "doubts": ["Some of these results are doubtful; see the notes after them."], "vertical_ionisation_energy_eV": {"ωB97M-V": 7.37, "PBE0-D3(BJ)": 7.22, "r²SCAN-D4": 7.15, "B2GP-PLYP-D3(BJ)": 7.11, "CCSD(T)": 7.33}, "Hartree–Fock_orbitals_[binding_eV,kinetic_eV,electrons]": [[8.3, 22.7, 2, "moved to the ionisation energy"], [12.1, 38.0, 2], [13.2, 52.6, 4], [13.9, 64.1, 2], [16.1, 43.7, 2], [18.6, 35.3, 2], [30.9, 51.7, 2], [32.4, 81.2, 2], [50.2, 46.7, 4], [51.4, 45.8, 2], [89.3, 35.9, 2], [423.6, 601.9, 2], [558.9, 794.6, 2]], "BEB_cross_section_Å²": {"8 eV": 0.211, "10 eV": 0.896, "12 eV": 1.48, "15 eV": 2.57, "20 eV": 4.44, "30 eV": 6.84, "50 eV": 8.61, "70 eV": 8.98, "100 eV": 8.71, "200 eV": 6.99, "500 eV": 4.17, "1000 eV": 2.55}, "its_peak": {"eV": 72, "Å²": 8.98}, "BEB_rate_coefficient_for_Maxwellian_electrons_m³_per_s": {"kT = 2 eV": {"value": 9e-16, "with_the_methods'_highest_and_lowest_ionisation_energies": [9e-16, 1.1e-15]}, "kT = 3 eV": {"value": 4.5e-15, "with_the_methods'_highest_and_lowest_ionisation_energies": [4.5e-15, 5.1e-15]}, "kT = 5 eV": {"value": 2e-14, "with_the_methods'_highest_and_lowest_ionisation_energies": [2e-14, 2.1e-14]}, "kT = 10 eV": {"value": 7.7e-14, "with_the_methods'_highest_and_lowest_ionisation_energies": [7.7e-14, 8e-14]}}, "on_G₀W₀'s_levels": {"G₀W₀_levels_[binding_eV,kinetic_eV,electrons,make-up]": [[7.3, 21.8, 2, "56% Ta 6s, 32% Ta 5d"], [11.1, 39.4, 2, "82% N 2p"], [12.2, 54.3, 4, "74% O 2p, 21% Ta 5d"], [12.4, 64.7, 2, "76% O 2p"], [14.7, 44.7, 2, "66% N 2p"], [17.5, 36.1, 2, "64% N 2p, 29% H 1s"], [26.9, 53.3, 2, "59% N 2s, 28% H 1s"], [27.3, 82.1, 2, "78% O 2s"], [45.6, 46.6, 4, "98% Ta 5p", "DFT's"], [46.3, 45.9, 2, "93% Ta 5p", "DFT's"], [80.1, 36.4, 2, "98% Ta 5s", "DFT's"], [392.5, 601.4, 2, "100% N 1s", "DFT's"], [522.7, 793.9, 2, "100% O 1s", "DFT's"]], "BEB_cross_section_Å²": {"8 eV": 0.256, "10 eV": 0.975, "12 eV": 1.66, "15 eV": 3.1, "20 eV": 5.24, "30 eV": 7.83, "50 eV": 9.72, "70 eV": 10.1, "100 eV": 9.73, "200 eV": 7.74, "500 eV": 4.59, "1000 eV": 2.8}, "its_peak": {"eV": 70, "Å²": 10.1}, "BEB_rate_coefficient_for_Maxwellian_electrons_m³_per_s": {"kT = 2 eV": 1e-15, "kT = 3 eV": 5.2e-15, "kT = 5 eV": 2.3e-14, "kT = 10 eV": 8.8e-14}, "agreement": "Its first level, at 7.28 eV, is within 1% of ωB97M-V's vertical ionisation energy without its spin–orbit shift. Its peak is 12% above that on Hartree–Fock's levels, and its rate at kT = 3 eV is 16% above theirs."}, "in_ωB97M-V": {"dipole_moment_D": 3.52, "mean_polarisability_Å³": 11.8}, "atoms_in_ωB97X-D3(BJ)_Å": "Ta 0.000 0.000 0.000; O -0.945 -0.696 -1.226; N -1.239 0.731 1.303; H -2.247 0.703 1.257; H -0.930 1.205 2.144", "notes_on_the_results": {"doubts": ["In ωB97M-V, TaO(NH2) is a mixture of spins (⟨S²⟩ is 0.21, against 0.00 for a pure singlet), and no energy is corrected for that."]}, "run_times": ["ωB97X-D3(BJ) relaxations of a neutral species, with its vibrations, and its single points in four functionals and with spin–orbit coupling, and its ions at that structure, its Hartree–Fock orbitals and its dipole in small fields, in PySCF (5 atoms): 859 s on 4 vCPUs (AMD EPYC).", "ωB97X-D3(BJ) single points of a neutral and its cation, with the neutral's Hartree–Fock orbitals and G0W0 levels, in PySCF (5 atoms): 47 s on 4 vCPUs (Intel Xeon)."]}